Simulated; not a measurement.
{"formula": "Ba3CoC4", "space_group": "C2/m", "property": "altermagnetism and spin splitting", "method": {"name": "r²SCAN", "program": "dft", "known_error": "Its classing of a given order agreed with a second analysis for all 137 antiferromagnets in our tests, so it is as sure as the calculated order and structure."}, "notes": ["The remaining notes are on the crystal's structure and ground state.", "r²SCAN puts the magnetic metals Cr, Fe and Co too low in energy beside many of their compounds, so one that has been made can seem unstable, most of all where that element is among its competing phases.", "r²SCAN can give a metal moments that are too large, or that the real one lacks, and can choose the wrong order."], "structure": {"cell": {"a": 16.881, "b": 4.058, "c": 5.015, "beta": 99.79}, "sites": [["Ba", "2a", 0, 0, 0], ["Ba", "4i", 0.1709, 0, 0.7129], ["Co", "2d", 0, 0.5, 0.5], ["C", "4i", 0.347, 0, 0.7716], ["C", "4i", 0.4092, 0, 0.6517]], "relaxed_in": "r²SCAN", "starting_structure": "a calculated one from the Alexandria database"}, "values": {"is_altermagnet": false, "largest_spin_moment_within_a_sphere_μB": 0.88}, "ground_state": {"method": "r²SCAN", "program": "dft", "energy_above_hull_meV_per_atom": 42, "magnetic_order": "antiferromagnetic"}, "notes_on_the_results": {"notes": ["In the calculated order, spins are parallel out to 4.06 Å, and opposed in all of the Co–Co pairs at 5.01 Å and in all at 6.45 Å. The real crystal's pattern can be another.", "It isn't an altermagnet, since a translation takes one spin's atoms to the other's, which makes the two spins' bands the same at every k-point. None of the orders that were searched is one."]}}